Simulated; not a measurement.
{"formula": "V4InC2As", "space_group": "P-6m2", "property": "magnetic moments under pressure", "method": {"name": "r²SCAN, from cells of slightly less and more volume with the shape and atoms relaxed, at 0 K", "program": "dft", "known_error": "In our tests of r²SCAN on three strongly magnetic metals, the net moment's fall with pressure was within 12% of the measured one in two of them, but three times too small in YFe₂, and in 29 crystals whose d ln m/d ln V was 1 or more, another meta-GGA found no magnetic order in half, and typically differed by a factor of two in the rest."}, "caution": "The crystal's structure or ground state is in some doubt; see the notes after the results.", "values": {"log_moment_slope_with_log_volume": null, "hydrostatic_bulk_modulus_GPa": 159}, "structure": {"cell": {"a": 3.065, "c": 12.353}, "sites": [["V", "2g", 0, 0, 0.3558], ["V", "2h", "1/3", "2/3", 0.1879], ["In", "1a", 0, 0, 0], ["C", "2i", "2/3", "1/3", 0.2681], ["As", "1d", "1/3", "2/3", 0.5]], "relaxed_in": "r²SCAN", "starting_structure": "a calculated one from the Open Quantum Materials Database"}, "ground_state": {"method": "r²SCAN", "program": "dft", "energy_above_hull_meV_per_atom": 27, "magnetic_order": "antiferromagnetic", "kind_of_order_is_decided_in_this_method": false}, "notes_on_the_results": {"notes": ["With 2% less and more volume (steps of 0.02 in ln V), and the shape and atoms relaxed, in the same magnetic order, the pressure changes by +3.04 and −3.31 GPa, which is a bulk modulus of 159 GPa. Each 1% of volume changes a by 0.39% and c by 0.23%.", "The moments are lost when squeezed, so no slope is given. From the squeezed cell to the stretched one, the integral of the spin density's size is 0.000, 0.163 and 0.198 μB per atom.", "The remaining notes are on the crystal's structure and ground state.", "The magnetic order is undecided, since the lowest states are too close to rank with confidence. DFT often gives a metal weak moments that the real one lacks, so this one's may not be real."]}, "run_times": {"this_property": ["r²SCAN relaxation in a fixed cell, 9 runs (8 atoms, 1,024 k-points, spin-polarised): from 15 s (3 steps) to 99 s (6 steps) on 16 vCPUs, summing to 6.7 min."]}}